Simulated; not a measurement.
{"formula": "Ca3SiO5", "space_group": "R3m", "property": "surface energy and band edges", "of": {"face": "(1 0 -1 4)", "terminations": ["2 Ca, with 2 O at 0.14 Å beneath it as cut", "2 Ca, with O at 0.10 Å beneath it as cut"]}, "method": {"name": "r²SCAN on a slab", "program": "dft"}, "notes": ["The cut breaks 24.2 Ca–O (2.27 to 2.67 Å) bonds per nm², for the two new faces together.", "The slab's two sides differ, so its energy and stress are their means, and any pair of numbers is in the order of the terminations.", "The slab is bare and stoichiometric. A learned potential (PET-OMat) chose its cut.", "The remaining notes are on the crystal's structure and ground state.", "The gap in r²SCAN is typically 20 to 30% too narrow, by our tests."], "caution": "Some of these results are doubtful; see the notes after them.", "values": {"mean_surface_energy_J_per_m2": null, "ionisation_energy_eV": null, "electron_affinity_eV": null}, "structure": {"cell": {"a": 7.028, "c": 25.458}, "sites": [["Ca", "9b", 0.158, 0.842, 0], ["Ca", "9b", 0.1745, 0.8255, 0.5463], ["Ca", "9b", 0.1749, 0.8251, 0.7792], ["Si", "3a", 0, 0, 0.2274], ["Si", "3a", 0, 0, 0.4492], ["Si", "3a", 0, 0, 0.6608], ["O", "3a", 0, 0, 0.0657], ["O", "3a", 0, 0, 0.291], ["O", "3a", 0, 0, 0.3862], ["O", "3a", 0, 0, 0.5955], ["O", "3a", 0, 0, 0.8141], ["O", "3a", 0, 0, 0.9413], ["O", "9b", 0.1256, 0.8744, 0.6833], ["O", "9b", 0.2061, 0.7939, 0.8748], ["O", "9b", 0.2084, 0.7916, 0.1393]], "relaxed_in": "r²SCAN", "starting_structure": "a calculated one from the Materials Project", "slab": {"atoms": 135, "thickness_A": 22.0, "surface_cell": {"a": 7.03, "b": 11.74, "gamma": 90.0}}}, "ground_state": {"method": "r²SCAN", "program": "dft", "energy_above_hull_meV_per_atom": 60, "magnetic_order": "none"}, "notes_on_the_results": {"notes": ["As cut, the slab has an electric field inside, from a polar cut or from charge that passes between its sides, and it wasn't relaxed. Another termination of this face needn't have one. Such a field tilts a slab's levels, and makes its energy depend on its thickness. So its figures are unreliable, and none is given as a value.", "The remaining notes are on the crystal's structure and ground state.", "Another structure of this formula, one from the Materials Project in space group P-1, lies 44 meV per atom below the crystal."], "on_the_method": {"known_error": "None applies, since it gives no value."}}, "run_times": {"this_property": ["The learned potential PET-OMat, first guess at the structure, which DFT may not use (27 atoms): 12 s on 4 vCPUs (AMD EPYC).", "The learned potential PET-OMat, screening and relaxations of candidate slabs, 4 runs (at most 128 atoms): from 2.1 min (1 face) to 13 min (12 faces) on 16 vCPUs, summing to 28 min.", "r²SCAN single point, 18 runs: from 16 s (54 atoms, 18 k-points) to 30 min (135 atoms, 40 k-points, cell with vacuum) on 16 vCPUs (AMD EPYC), summing to 1.7 h.", "r²SCAN single point, 3 runs (162 atoms, cell with vacuum): from 18 min (40 k-points) to 26 min (24 k-points) on 32 vCPUs (AMD EPYC), summing to 63 min.", "r²SCAN single point, 3 runs: from 31 s (27 atoms, 36 k-points) to 69 s (54 atoms, 4 k-points, cell with vacuum) on 4 vCPUs (AMD EPYC), summing to 2.4 min.", "r²SCAN relaxation in a fixed cell, 3 runs (cell with vacuum): from 2.8 min (54 atoms, 6 k-points, 9 steps) to 12 min (108 atoms, 4 k-points, 11 steps) on 16 vCPUs (AMD EPYC), summing to 26 min.", "r²SCAN single point with band energies (81 atoms, 9 k-points, bands at 14 k-points, cell with vacuum): 3.5 min on 16 vCPUs (AMD EPYC).", "r²SCAN single point with band energies, 2 runs (27 atoms, bands at 1 k-point): 13 s (16 k-points) and 15 s (25 k-points) on 4 vCPUs (AMD EPYC).", "HSE06 single point, 2 runs: 37 s (27 atoms, 16 k-points) and 16 min (54 atoms, 4 k-points, cell with vacuum) on 16 vCPUs.", "Together these used 80 vCPU-hours.", "These runs were for 5 cuts of its faces together."]}}